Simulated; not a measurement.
{"formula": "CaTeO4", "space_group": "P2_1/c", "property": "electric field gradients and quadrupole couplings", "method": {"name": "r²SCAN", "program": "dft", "known_error": "In our tests on 74 crystals, 83 quadrupole couplings of various elements lay typically 10% from the measured ones, and within 25% four times in five, though small ones can be far off."}, "notes": ["The gradients are for atoms at rest. Vzz is the tensor's principal value of largest size. A coupling is the size of eQVzz/h, for the isotope's tabulated quadrupole moment Q (Stone, IAEA, INDC(NDS)-0833, 2021). A site's number counts its element's sites in the structure's order.", "Spin–orbit coupling is left out, which can move the gradients at and beside Te. In our tests it moved some heavy elements' by next to nothing, and Bi's in Bi₂Se₃ by over half.", "The remaining notes are on the crystal's structure and ground state.", "The gap in r²SCAN is typically 20 to 30% too narrow, by our tests."], "structure": {"cell": {"a": 5.828, "b": 4.957, "c": 5.563, "beta": 106.06}, "sites": [["Ca", "2a", 0, 0, 0], ["Te", "2d", 0.5, 0, 0.5], ["O", "4e", 0.1986, 0.1478, 0.3987], ["O", "4e", 0.3727, 0.7478, 0.7113]], "relaxed_in": "r²SCAN", "starting_structure": "a calculated one from the Alexandria database"}, "values": {"sites": {"Ca": {"Vzz_1e21_V_per_m2": 6.21, "asymmetry": 0.65, "isotope": "43Ca", "quadrupole_coupling_size_MHz": 6.12, "highest_NQR_line_MHz": 1.25}, "Te": {"Vzz_1e21_V_per_m2": -29.2, "asymmetry": 0.1}, "O1": {"Vzz_1e21_V_per_m2": 14.6, "asymmetry": 0.12, "Vzz_axis": "towards a neighbouring Te", "isotope": "17O", "quadrupole_coupling_size_MHz": 9.07, "highest_NQR_line_MHz": 2.71}, "O2": {"Vzz_1e21_V_per_m2": 13.1, "asymmetry": 0.51, "Vzz_axis": "at 20° to its shortest bond (to Te)", "isotope": "17O", "quadrupole_coupling_size_MHz": 8.12, "highest_NQR_line_MHz": 2.33}}}, "ground_state": {"method": "r²SCAN", "program": "dft", "energy_above_hull_meV_per_atom": 30, "magnetic_order": "none"}, "notes_on_the_results": {"notes": ["By Löwdin's projections, O1's p orbital along the axis of Vzz holds 1.44 electrons, and the two across it 1.81 each on average; O2's p orbital along the axis of Vzz holds 1.47 electrons, and the two across it 1.81 each on average. These counts move charge from anions to cations, so they compare only between sites with like neighbours, and to about 0.03 electron. In our tests such counts followed large changes of a gradient, but not always those of about 10%.", "The remaining notes are on the crystal's structure and ground state.", "The crystal lies 30 meV per atom above another structure of this formula, one from the Materials Project in space group Pbcn."]}, "run_times": {"this_property": ["r²SCAN single point with electric field gradients (12 atoms, 252 k-points): 12 s on 4 vCPUs (AMD EPYC).", "r²SCAN single point (12 atoms, 252 k-points): 19 s on 4 vCPUs (AMD EPYC).", "Together these used 2.1 vCPU-minutes."]}}